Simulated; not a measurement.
{"formula": "Sr2SmCu2NbO8", "space_group": "I4/mcm", "property": "orbital make-up of the electronic states", "method": {"name": "r²SCAN+U (U = 3 eV on Cu), with Löwdin's projections of the states", "program": "our DFT code", "known_error": "In our tests on eleven compounds of Cr to Ni, VASP's U, which acts on other orbitals than our DFT code's, gave the d states 1 to 9 points more of the valence edge, in one made the lowest empty state another band's, and moved the d states' centre up by up to 0.4 eV and the anion's p down by up to 0.6 in the five where those were compared, while another choice of orbitals often changes a share by 10 to 60% of itself."}, "notes": ["Our DFT code projects the states on free atoms' orbitals, made orthogonal by Löwdin's method, and our own script averages over energy, so counts and shares are approximate.", "A shell's centre is the mean energy of the middle 80% of its filled states, over all its element's atoms, and its marks are the means around their 10% and 90% points. Its count includes its share of the bonds, so a formally empty shell has one too.", "What a shell has below the lowest energy that is counted, as in the 2s bands of N, O and F, is left out, so its count can be short.", "Energies are from the valence-band top, and states are counted down to −12 eV. A shell may have gaps between its marks, so its centre is a mean and needn't be a level. Weight in a distant band can pull a mark far out, and the centre too.", "The U lowers the filled states of the shell that it acts on and raises the empty ones, so these figures depend on its size.", "The shares of the highest filled and the lowest empty state are means over any states that are degenerate with them. Those within 0.3 eV can differ, since a flatter band nearby can outweigh that state.", "The rest of the states lies in shells that aren't named, such as most elements' outer s, or in no orbital, as between the atoms. Most metals' empty p shells aren't projected on, so their neighbours' counts and shares take in part of that weight.", "The empty d shell of Sr is projected on for the shares, and not for the counts.", "The d shells of Sr and Sm are wide enough to take in part of the neighbours' states, so their weight in the filled states can be too high.", "The remaining notes are on the crystal's structure and ground state.", "Sm is calculated as trivalent, with its 4f electrons held in the core, so their moment and levels are left out. Its PAW file is pslibrary's, regenerated with an added f projector that was set by agreement with VASP.", "Sm's empty 4f level may really lie below the conduction band, and narrow the gap.", "In our tests on ten oxides and oxychlorides of divalent Cu, the gap in r²SCAN with a U missed measured ones by 0.4 eV on average, and was from 1.0 too narrow to 0.4 too wide.", "r²SCAN+U can choose the wrong magnetic order, or give one to a crystal that really has none."], "caution": "The crystal's structure or ground state is in some doubt; see the notes after the results.", "structure": {"cell": {"a": 5.478, "c": 23.345}, "sites": [["Sr", "8g", 0, 0.5, 0.0997], ["Sm", "4b", 0, 0.5, 0.25], ["Cu", "8f", 0, 0, 0.1785], ["Nb", "4c", 0, 0, 0], ["O", "8f", 0, 0, 0.0834], ["O", "8h", 0.1845, 0.6845, 0], ["O", "16l", 0.247, 0.747, 0.3142]], "relaxed_in": "r²SCAN+U (U = 3 eV on Cu)", "starting_structure": "a calculated one from the Materials Project"}, "values": {"filled_shells": {"Sm 5d": {"electrons_per_atom": 1.3, "centre_eV": -3.21, "lower_mark_eV": -5.5, "upper_mark_eV": -1.5}, "Cu 3d": {"electrons_per_atom": 9.2, "centre_eV": -3.63, "lower_mark_eV": -5.4, "upper_mark_eV": -1.3}, "Nb 4d": {"electrons_per_atom": 2.5, "centre_eV": -4.48, "lower_mark_eV": -5.8, "upper_mark_eV": -2.6}, "O 2p": {"electrons_per_atom": 5.1, "centre_eV": -2.78, "lower_mark_eV": -5.2, "upper_mark_eV": -1.0}}, "shares_within_0.3_eV_of_the_valence_band_top_percent": {"O 2p": 69, "Cu 3d": 25, "the rest": 5}, "shares_within_0.3_eV_of_the_conduction_band_bottom_percent": {"Cu 3d": 67, "O 2p": 19, "Sm 5d": 1, "the rest": 14}, "shares_of_the_highest_filled_state_percent": {"O 2p": 73, "Cu 3d": 23, "Sm 5d": 1, "the rest": 3}, "shares_of_the_lowest_empty_state_percent": {"Cu 3d": 70, "O 2p": 13, "Sm 5d": 1, "the rest": 16}}, "ground_state": {"method": "r²SCAN+U", "program": "our DFT code", "energy_above_hull_meV_per_atom": 0, "magnetic_order_without_4f_moments": "antiferromagnetic"}, "notes_on_the_results": {"notes": ["The remaining notes are on the crystal's structure and ground state.", "The electrons with a U may settle in several states, and this is the lowest that a search found in this cell."]}, "run_times": {"this_property": ["Our DFT code, r²SCAN+U single point with density of states, 2 runs (28 atoms, 5×5×5 k-mesh, 11×11×11 k-mesh for the density of states, spin-polarised): 3.0 to 3.9 min each on 16 vCPUs (AMD EPYC).", "Of these, the runs added for the analysis of the shells (methods run: r²SCAN+U) used 49 vCPU-minutes.", "Of these, the runs added for the analysis of the band edges (methods run: r²SCAN+U) used 62 vCPU-minutes.", "A calculation may also rest on runs that weren't added for it."]}}